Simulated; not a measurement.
{"formula": "MoSeS", "space_group": "R3m", "property": "large polarons", "method": {"name": "r²SCAN+rVV10, by Fröhlich's model and Feynman's solution of it, from the band masses, the Born charges and the vibrations at Γ, with the response to a field in r²SCAN", "program": "dft", "known_error": "In our tests on six simple semiconductors and halides, the electrons' coupling lay within 20% of the value that follows from measurements in five (listed by Devreese, arXiv:cond-mat/0004497) and was half of it in CuCl (whose measured phonon we took from memory), and holes, edges of d or f bands and compounds of Pb, Bi or Po weren't tested."}, "notes": ["Spin–orbit coupling is left out. Where the edge is made of the p, d or f levels of Se, it can change a mass severalfold, and the other values change with the mass.", "Masses are in electron masses, at the polar phonons' energy from each band edge, and α is the Fröhlich coupling. The model leaves out short-range forces, which can trap a carrier whatever its α.", "Here k is in the reciprocal vectors of the cell that is given."], "caution": "Some of these results are doubtful; see the notes after them.", "structure": {"cell": {"a": 3.241, "c": 19.07}, "sites": [["Mo", "3a", 0, 0, 0], ["Se", "3a", 0, 0, 0.2447], ["S", "3a", 0, 0, 0.4131]], "relaxed_in": "r²SCAN+rVV10", "starting_structure": "a calculated one from the Open Quantum Materials Database"}, "values": {"electron_frohlich_coupling": 0.024, "electron_polaron_binding_meV": 0.81, "electron_polaron_mass_m_e": 0.64, "hole_frohlich_coupling": 0.027, "hole_polaron_binding_meV": 0.93, "hole_polaron_mass_m_e": 0.83, "mean_longitudinal_polar_phonon_meV": 34}, "ground_state": {"method": "r²SCAN+rVV10", "program": "dft", "energy_above_hull_meV_per_atom": 7, "magnetic_order": "none"}, "notes_on_the_results": {"notes": ["ε∞ is 12.59 and ε₀ is 12.8, and 1/ε∞ − 1/ε₀, as a mean over directions, is 0.00149. The longitudinal polar modes that screen most lie between 26 and 44 meV.", "Electrons, at a point near k = (0.18, 0.18, 0): the conductivity mass is 0.63, and α uses ⟨√m⟩² = 0.64. Summed over the polar modes, α is 0.02, and with a mean phonon of 34 meV the length √(ħ/2mω) is 13.2 Å. The polaron is bound by 0.81 meV, and its mass is 0.64.", "Holes, at the zone-boundary point k = (0, 0, 1.5): the conductivity mass is 0.82, and α uses ⟨√m⟩² = 0.83. Summed over the polar modes, α is 0.03, and with a mean phonon of 34 meV the length √(ħ/2mω) is 11.6 Å. The polaron is bound by 0.93 meV, and its mass is 0.83.", "With so narrow a calculated gap, ε∞ and a light band's mass can be far off, and the polarons' values with them.", "The remaining notes are on the crystal's structure and ground state.", "At its size, the gap in r²SCAN+rVV10 is typically 20 to 40% too narrow, by our tests, and can be under half the real one."]}, "run_times": {"this_property": ["r²SCAN+rVV10 finite-difference Γ-point phonons with their ground state (3 atoms, 338 k-points): 22 s on 4 vCPUs (AMD EPYC).", "r²SCAN DFPT permittivity and Born charges with their ground state (3 atoms, 338 k-points, further k-points of its own for the field's response): 16 s on 4 vCPUs (AMD EPYC).", "r²SCAN+rVV10 single point with band energies, 6 runs (3 atoms, 196 k-points): from 4 s (bands at 11 k-points) to 9 s (bands at 197 k-points) on 4 vCPUs (AMD EPYC), summing to 40 s.", "Together these used 5.2 vCPU-minutes."]}}